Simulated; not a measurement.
{"formula": "MoO(PO4)", "space_group": "P4/n", "property": "Bader charges", "method": {"name": "r²SCAN+U+rVV10 (U = 2.7 eV on Mo), with Bader's analysis of the density", "program": "our DFT code", "known_error": "In our tests on over 100 crystals, our DFT code's and VASP's mean charges of an element differed by 0.01 e in the median, and by about 0.3 e at most, in perchlorates, where our DFT code's match a calculation with all the electrons."}, "notes": ["Sites are numbered by element in the order of the structure's list, and are given only where an element's atoms differ by 0.05 e or more.", "A Bader charge is not an oxidation state: in a salt it's usually smaller, and in an alloy it also counts how the atoms share the space.", "Our own script averages the atoms' charges, and gives any maximum of the density on a bond between two like atoms of a non-metal or metalloid to those atoms.", "The remaining notes are on the crystal's structure and ground state.", "r²SCAN+U+rVV10 can choose the wrong magnetic order, or give one to a crystal that really has none.", "A U can give moments to a compound with one d electron that really has none, as it does the metal SrVO₃, and VO₂, whose ions really pair."], "caution": "The crystal's structure or ground state is in some doubt; see the notes after the results.", "structure": {"origin_choice": 2, "cell": {"a": 6.181, "c": 4.16}, "sites": [["Mo", "2c", 0.25, 0.25, 0.3081], ["P", "2a", 0.25, 0.75, 0], ["O", "2c", 0.25, 0.25, 0.713], ["O", "8g", 0.0578, 0.6863, 0.7879]], "relaxed_in": "r²SCAN+U+rVV10 (U = 2.7 eV on Mo)", "starting_structure": "a calculated one from the Materials Project"}, "values": {"mean_charges_e": {"Mo": 2.72, "P": 3.91, "O": -1.33}, "charges_of_unlike_sites_e": {"O1": -0.88, "O2": -1.44}, "mean_basin_volumes_Å3": {"Mo": 9.9, "P": 2.7, "O": 13.4}}, "ground_state": {"method": "r²SCAN+U+rVV10", "program": "our DFT code", "energy_above_hull_meV_per_atom": 0, "magnetic_order": "ferromagnetic", "kind_of_order_is_decided_in_this_method": false}, "notes_on_the_results": {"notes": ["The remaining notes are on the crystal's structure and ground state.", "One compound that might be among its lowest competing phases, Mo₂O(PO₄)(P₂O₇) (from the Materials Project, space group Pbcm, with 68 atoms in its primitive cell), went uncalculated, so the energy above the hull may be too low.", "The magnetic order is undecided, since the lowest states are too close to rank with confidence.", "The gap depends on the order: in r²SCAN+U+rVV10 and on the same k-points, another state, with opposed spins and no net moment, has a gap that is 0.25 eV wider.", "The gap in r²SCAN+U+rVV10 may be too narrow, but a U on Mo or W can also open a gap in a crystal that is really a metal."]}, "run_times": {"this_property": ["Our DFT code, r²SCAN+U+rVV10 single point with Bader charges (14 atoms, 512 k-points, spin-polarised): 21 s on 16 vCPUs (AMD EPYC)."]}}